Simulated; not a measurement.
{"formula": "Ca3Ga2P4", "space_group": "C2/c", "property": "shifts of the vibrations at Γ with pressure", "method": {"name": "harmonic modes at Γ, from force constants by perturbation theory in r²SCAN, in cells with 2% less and more volume, with the shape and atoms relaxed", "program": "The DFT code, with our own scripts for the modes and their slopes", "known_error": "In our tests on 14 insulators without moments, half of 62 measured slopes, all under 10 cm⁻¹ per GPa, were met within 0.4, and nine in ten within 1.1."}, "notes": ["A Grüneisen parameter is −d ln ν/d ln V, and a slope is that times the frequency over the bulk modulus, both at zero pressure and 0 K.", "In our tests, two codes' Grüneisen parameters differed by up to 0.15 for lines above 170 cm⁻¹, and mostly by up to 0.4 for those from 90 to 150, and none under 90 was compared. For a line near 90 cm⁻¹ that pressure softens fast, they were −5.9 and −4.4.", "Polar modes are taken at their transverse frequencies.", "The cell's angles change too, so the axes' changes needn't add up to the volume's.", "The remaining notes are on the crystal's structure and ground state.", "The gap in r²SCAN is typically 20 to 30% too narrow, by our tests."], "structure": {"cell": {"a": 12.619, "b": 9.851, "c": 6.454, "beta": 91.02}, "sites": [["Ca", "4e", 0, 0.1004, 0.25], ["Ca", "8f", 0.1215, 0.3728, 0.9759], ["Ga", "8f", 0.2026, 0.1213, 0.5918], ["P", "8f", 0.1141, 0.3279, 0.4785], ["P", "8f", 0.1539, 0.088, 0.9382]], "relaxed_in": "r²SCAN", "starting_structure": "a calculated one from the Materials Project"}, "values": {"highest_mode_slope_cm-1_per_GPa": 8.2, "highest_mode_gruneisen_parameter": 1.31, "least_gruneisen_parameter_of_modes_from_50_cm-1": 0.3, "modes": [{"frequency_cm-1": 77, "symmetry": "Ag", "allowed_in": "Raman", "gruneisen_parameter": 4.8, "slope_cm-1_per_GPa": 6.1, "kinetic_energy_and_motion": "Ca 97%"}, {"frequency_cm-1": 87, "symmetry": "Bu", "allowed_in": "infrared", "gruneisen_parameter": 4.2, "slope_cm-1_per_GPa": 6.1, "kinetic_energy_and_motion": "Ca 79%"}, {"frequency_cm-1": 95, "symmetry": "Bg", "allowed_in": "Raman", "gruneisen_parameter": 3.5, "slope_cm-1_per_GPa": 5.5, "kinetic_energy_and_motion": "Ca 71%, Ga 19%"}, {"frequency_cm-1": 95, "symmetry": "Ag", "allowed_in": "Raman", "gruneisen_parameter": 0.6, "slope_cm-1_per_GPa": 0.9, "kinetic_energy_and_motion": "Ga 61%, P 27%"}, {"frequency_cm-1": 98, "symmetry": "Au", "allowed_in": "infrared", "gruneisen_parameter": 1.6, "slope_cm-1_per_GPa": 2.7, "kinetic_energy_and_motion": "Ca 55%, Ga 28%, P 18%"}, {"frequency_cm-1": 102, "symmetry": "Bu", "allowed_in": "infrared", "gruneisen_parameter": 0.5, "slope_cm-1_per_GPa": 0.8, "kinetic_energy_and_motion": "Ga 54%, P 24%, Ca 22%"}, {"frequency_cm-1": 117, "symmetry": "Ag", "allowed_in": "Raman", "gruneisen_parameter": 1.1, "slope_cm-1_per_GPa": 2.3, "kinetic_energy_and_motion": "Ga 71%, P 18%"}, {"frequency_cm-1": 117, "symmetry": "Au", "allowed_in": "infrared", "gruneisen_parameter": 1.5, "slope_cm-1_per_GPa": 2.9, "kinetic_energy_and_motion": "Ca 46%, Ga 41%"}, {"frequency_cm-1": 119, "symmetry": "Bg", "allowed_in": "Raman", "gruneisen_parameter": 0.3, "slope_cm-1_per_GPa": 0.7, "kinetic_energy_and_motion": "Ga 40%, Ca 38%, P 22%"}, {"frequency_cm-1": 129, "symmetry": "Bg", "allowed_in": "Raman", "gruneisen_parameter": 0.5, "slope_cm-1_per_GPa": 1.1, "kinetic_energy_and_motion": "Ga 56%, P 24%, Ca 20%"}, {"frequency_cm-1": 130, "symmetry": "Au", "allowed_in": "infrared", "gruneisen_parameter": 0.9, "slope_cm-1_per_GPa": 2.0, "kinetic_energy_and_motion": "Ca 55%, Ga 26%, P 19%"}, {"frequency_cm-1": 132, "symmetry": "Au", "allowed_in": "infrared", "gruneisen_parameter": 2.5, "slope_cm-1_per_GPa": 5.5, "kinetic_energy_and_motion": "Ca 45%, P 31%, Ga 24%"}, {"frequency_cm-1": 139, "symmetry": "Ag", "allowed_in": "Raman", "gruneisen_parameter": 0.7, "slope_cm-1_per_GPa": 1.6, "kinetic_energy_and_motion": "P 42%, Ca 34%, Ga 24%"}, {"frequency_cm-1": 141, "symmetry": "Bg", "allowed_in": "Raman", "gruneisen_parameter": 0.8, "slope_cm-1_per_GPa": 1.9, "kinetic_energy_and_motion": "Ca 55%, P 34%"}, {"frequency_cm-1": 150, "symmetry": "Bu", "allowed_in": "infrared", "gruneisen_parameter": 2.0, "slope_cm-1_per_GPa": 5.0, "kinetic_energy_and_motion": "Ca 82%, Ga 17%"}, {"frequency_cm-1": 151, "symmetry": "Ag", "allowed_in": "Raman", "gruneisen_parameter": 0.5, "slope_cm-1_per_GPa": 1.2, "kinetic_energy_and_motion": "Ga 45%, Ca 33%, P 21%"}, {"frequency_cm-1": 153, "symmetry": "Bg", "allowed_in": "Raman", "gruneisen_parameter": 1.4, "slope_cm-1_per_GPa": 3.6, "kinetic_energy_and_motion": "P 61%, Ga 23%, Ca 16%"}, {"frequency_cm-1": 155, "symmetry": "Bg", "allowed_in": "Raman", "gruneisen_parameter": 0.7, "slope_cm-1_per_GPa": 1.9, "kinetic_energy_and_motion": "Ga 49%, Ca 35%, P 16%"}, {"frequency_cm-1": 170, "symmetry": "Au", "allowed_in": "infrared", "gruneisen_parameter": 1.8, "slope_cm-1_per_GPa": 5.1, "kinetic_energy_and_motion": "Ca 46%, Ga 37%, P 17%"}, {"frequency_cm-1": 171, "symmetry": "Bu", "allowed_in": "infrared", "gruneisen_parameter": 1.07, "slope_cm-1_per_GPa": 3.1, "kinetic_energy_and_motion": "P 77%, Ga 19%"}, {"frequency_cm-1": 173, "symmetry": "Bg", "allowed_in": "Raman", "gruneisen_parameter": 1.62, "slope_cm-1_per_GPa": 4.7, "kinetic_energy_and_motion": "Ca 87%"}, {"frequency_cm-1": 175, "symmetry": "Bu", "allowed_in": "infrared", "gruneisen_parameter": 1.82, "slope_cm-1_per_GPa": 5.3, "kinetic_energy_and_motion": "Ca 77%"}, {"frequency_cm-1": 175, "symmetry": "Ag", "allowed_in": "Raman", "gruneisen_parameter": 1.4, "slope_cm-1_per_GPa": 4.1, "kinetic_energy_and_motion": "P 53%, Ca 29%, Ga 18%"}, {"frequency_cm-1": 180, "symmetry": "Bu", "allowed_in": "infrared", "gruneisen_parameter": 1.16, "slope_cm-1_per_GPa": 3.5, "kinetic_energy_and_motion": "Ca 38%, Ga 31%, P 31%"}, {"frequency_cm-1": 185, "symmetry": "Ag", "allowed_in": "Raman", "gruneisen_parameter": 1.42, "slope_cm-1_per_GPa": 4.4, "kinetic_energy_and_motion": "Ca 77%, P 18%"}, {"frequency_cm-1": 191, "symmetry": "Bg", "allowed_in": "Raman", "gruneisen_parameter": 1.15, "slope_cm-1_per_GPa": 3.7, "kinetic_energy_and_motion": "Ca 47%, P 28%, Ga 25%"}, {"frequency_cm-1": 192, "symmetry": "Au", "allowed_in": "infrared", "gruneisen_parameter": 0.66, "slope_cm-1_per_GPa": 2.1, "kinetic_energy_and_motion": "P 51%, Ga 34%, Ca 16%"}, {"frequency_cm-1": 203, "symmetry": "Ag", "allowed_in": "Raman", "gruneisen_parameter": 1.37, "slope_cm-1_per_GPa": 4.7, "kinetic_energy_and_motion": "Ca 69%, P 19%"}, {"frequency_cm-1": 218, "symmetry": "Au", "allowed_in": "infrared", "gruneisen_parameter": 1.35, "slope_cm-1_per_GPa": 4.9, "kinetic_energy_and_motion": "Ca 66%, P 21%"}, {"frequency_cm-1": 224, "symmetry": "Bu", "allowed_in": "infrared", "gruneisen_parameter": 1.37, "slope_cm-1_per_GPa": 5.2, "kinetic_energy_and_motion": "Ca 76%, P 16%"}, {"frequency_cm-1": 229, "symmetry": "Bg", "allowed_in": "Raman", "gruneisen_parameter": 1.16, "slope_cm-1_per_GPa": 4.5, "kinetic_energy_and_motion": "Ca 60%, P 24%, Ga 16%"}, {"frequency_cm-1": 232, "symmetry": "Au", "allowed_in": "infrared", "gruneisen_parameter": 1.32, "slope_cm-1_per_GPa": 5.2, "kinetic_energy_and_motion": "P 69%, Ca 29%"}, {"frequency_cm-1": 235, "symmetry": "Bu", "allowed_in": "infrared", "gruneisen_parameter": 1.35, "slope_cm-1_per_GPa": 5.3, "kinetic_energy_and_motion": "P 62%, Ca 32%"}, {"frequency_cm-1": 244, "symmetry": "Ag", "allowed_in": "Raman", "gruneisen_parameter": 1.36, "slope_cm-1_per_GPa": 5.5, "kinetic_energy_and_motion": "P 62%, Ca 27%"}, {"frequency_cm-1": 252, "symmetry": "Bg", "allowed_in": "Raman", "gruneisen_parameter": 1.27, "slope_cm-1_per_GPa": 5.4, "kinetic_energy_and_motion": "P 50%, Ca 38%"}, {"frequency_cm-1": 271, "symmetry": "Au", "allowed_in": "infrared", "gruneisen_parameter": 1.3, "slope_cm-1_per_GPa": 5.9, "kinetic_energy_and_motion": "P 77%, Ga 17%; stretches Ga–P"}, {"frequency_cm-1": 276, "symmetry": "Bg", "allowed_in": "Raman", "gruneisen_parameter": 1.44, "slope_cm-1_per_GPa": 6.7, "kinetic_energy_and_motion": "P 71%, Ca 19%; stretches Ga–P"}, {"frequency_cm-1": 278, "symmetry": "Ag", "allowed_in": "Raman", "gruneisen_parameter": 1.17, "slope_cm-1_per_GPa": 5.4, "kinetic_energy_and_motion": "P 86%; stretches Ga–P"}, {"frequency_cm-1": 281, "symmetry": "Bu", "allowed_in": "infrared", "gruneisen_parameter": 1.22, "slope_cm-1_per_GPa": 5.7, "kinetic_energy_and_motion": "P 71%, Ga 28%; stretches Ga–P"}, {"frequency_cm-1": 291, "symmetry": "Bu", "allowed_in": "infrared", "gruneisen_parameter": 1.13, "slope_cm-1_per_GPa": 5.5, "kinetic_energy_and_motion": "P 67%, Ga 29%; stretches Ga–P"}, {"frequency_cm-1": 294, "symmetry": "Au", "allowed_in": "infrared", "gruneisen_parameter": 1.23, "slope_cm-1_per_GPa": 6.1, "kinetic_energy_and_motion": "P 74%, Ga 22%; stretches Ga–P"}, {"frequency_cm-1": 303, "symmetry": "Bg", "allowed_in": "Raman", "gruneisen_parameter": 1.28, "slope_cm-1_per_GPa": 6.5, "kinetic_energy_and_motion": "P 81%, Ga 15%; stretches Ga–P"}, {"frequency_cm-1": 316, "symmetry": "Ag", "allowed_in": "Raman", "gruneisen_parameter": 1.23, "slope_cm-1_per_GPa": 6.5, "kinetic_energy_and_motion": "P 92%"}, {"frequency_cm-1": 321, "symmetry": "Bu", "allowed_in": "infrared", "gruneisen_parameter": 1.25, "slope_cm-1_per_GPa": 6.7, "kinetic_energy_and_motion": "P 83%, Ca 16%"}, {"frequency_cm-1": 329, "symmetry": "Ag", "allowed_in": "Raman", "gruneisen_parameter": 1.09, "slope_cm-1_per_GPa": 6.0, "kinetic_energy_and_motion": "P 77%, Ga 21%; stretches Ga–P"}, {"frequency_cm-1": 334, "symmetry": "Au", "allowed_in": "infrared", "gruneisen_parameter": 0.98, "slope_cm-1_per_GPa": 5.5, "kinetic_energy_and_motion": "P 85%; stretches Ga–P"}, {"frequency_cm-1": 335, "symmetry": "Bg", "allowed_in": "Raman", "gruneisen_parameter": 1.07, "slope_cm-1_per_GPa": 6.0, "kinetic_energy_and_motion": "P 86%; stretches Ga–P"}, {"frequency_cm-1": 354, "symmetry": "Bu", "allowed_in": "infrared", "gruneisen_parameter": 1.38, "slope_cm-1_per_GPa": 8.2, "kinetic_energy_and_motion": "P 81%; stretches Ga–P"}, {"frequency_cm-1": 358, "symmetry": "Ag", "allowed_in": "Raman", "gruneisen_parameter": 1.28, "slope_cm-1_per_GPa": 7.7, "kinetic_energy_and_motion": "P 84%; stretches Ga–P"}, {"frequency_cm-1": 367, "symmetry": "Au", "allowed_in": "infrared", "gruneisen_parameter": 1.2, "slope_cm-1_per_GPa": 7.4, "kinetic_energy_and_motion": "P 91%; stretches Ga–P"}, {"frequency_cm-1": 377, "symmetry": "Bg", "allowed_in": "Raman", "gruneisen_parameter": 1.31, "slope_cm-1_per_GPa": 8.2, "kinetic_energy_and_motion": "P 85%; stretches Ga–P"}], "bulk_modulus_GPa": 60, "percent_change_of_axes_for_1_percent_of_volume": {"a": 0.31, "b": 0.26, "c": 0.44}}, "ground_state": {"method": "r²SCAN", "program": "dft", "energy_above_hull_meV_per_atom": 0, "magnetic_order": "none"}, "notes_on_the_results": {"notes": ["A separate calculation of its harmonic spectrum, by frozen waves, found no imaginary mode at its own wavevectors."]}, "run_times": {"this_property": ["r²SCAN relaxation in a fixed cell, 7 runs (18 atoms, 90 k-points): from 11 s (2 steps) to 25 s (5 steps) on 16 vCPUs (AMD EPYC), summing to 2.0 min.", "r²SCAN DFPT Γ-point phonons with their ground state, 3 runs (18 atoms, 72 k-points): 57 to 64 s each on 16 vCPUs (AMD EPYC), summing to 3.1 min.", "Together these used 82 vCPU-minutes."]}}